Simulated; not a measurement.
{"formula": "Ga2O3", "space_group": "C2/m", "property": "point defect", "of": {"defect": "Ta on Ga's site", "site": ["Ga", "4i", 0.3413, 0, 0.1855]}, "method": {"name": "DD-RSH-CAM supercell at one k-point, with the atoms relaxed from where r²SCAN left them after a search in PBEsol, and corrected for its size, with r²SCAN's changes of energy in a larger supercell of 160 atoms", "program": "VASP 6.6.1, with our DFT code for the band gap and the permittivities, and pydefect 0.10.1 for the correction", "known_error": "This sort of defect wasn't checked systematically, but donors' levels deeper than 0.1 eV were 0.4 eV from measured ones on average, and anion vacancies' 0.2 eV; those tests had no larger supercell and no relaxation in the hybrid. This method failed a later check on impurities of many sorts, though it would have passed without the cases in Ge. It missed 6 of 24 measured levels, and we allowed at most a fifth. With each missed one put at a band edge, it was off by 19% of the gap on average, and a guess of mid-gap by 28%. That leaves out 82 more, which it hadn't settled or hadn't been run for. Of the 17 in hosts other than Ge it missed 3, and was off by 14%, against that guess's 25%."}, "notes": ["Where Ta has a partly filled d or f shell, its levels are less sure, since its starting structures and spins are r²SCAN's, and a hybrid too can misplace such a shell.", "Only the nearest neighbours are listed, so longer bonds may be left out. An element's sites are numbered in the order in which the structure lists them.", "In our tests on nine oxides of Zn, Cd or main-group metals, DD-RSH-CAM's gap was always wider than the measured one, by 0.7 eV on average. So this gap may be too wide, and levels may lie nearer one edge or both than is given.", "The remaining notes are on the crystal's structure and ground state.", "The gap in r²SCAN is typically 20 to 30% too narrow, by our tests."], "caution": "Some of these results are doubtful; see the notes after them.", "structure": {"cell": {"a": 12.255, "b": 3.039, "c": 5.808, "beta": 103.81}, "sites": [["Ga", "4i", 0.0905, 0, 0.2948], ["Ga", "4i", 0.3413, 0, 0.1855], ["O", "4i", 0.1642, 0, 0.6092], ["O", "4i", 0.1733, 0, 0.0635], ["O", "4i", 0.4963, 0, 0.7562]], "relaxed_in": "r²SCAN", "starting_structure": "a measured one from the Crystallography Open Database"}, "values": {"host_band_gap_eV": 5.73, "stable_charges": [2, 1, 0], "further_charges_may_be_stable": true, "transition_levels": [{"charges": "+2/+1", "above_valence_band_eV": 4.69, "below_conduction_band_eV": 1.04}, {"charges": "+1/0", "above_valence_band_eV": null, "below_conduction_band_eV": null}], "capture_of_a_carrier": {"charge_before": 1, "captures": "hole", "zero_phonon_line_eV": 4.69, "relaxation_energy_eV": 1.16, "mean_phonon_energy_meV": 77, "huang_rhys_factor": 15.0, "classical_barrier_to_nonradiative_capture_eV": 2.7, "emission_peak_if_radiative_eV": 3.53, "emission_width_at_300_K_eV": 0.74}}, "ground_state": {"method": "r²SCAN", "program": "our DFT code", "energy_above_hull_meV_per_atom": 0, "magnetic_order": "none"}, "notes_on_the_results": {"notes": ["Charges from +2 to 0 were calculated, in a supercell of 80 atoms whose images lie 9.5 Å apart. There, at one mean-value k-point, away from Γ, VASP relaxed 24 defect structures with PBEsol, and then, with r²SCAN, the best at each charge that the defect held. A relaxation stops, often at its first step in the second functional, once it is predicted to gain under 4 meV more in the first or 8 meV in the second, and that gain is counted. One that runs out of steps may have up to 50 meV left. The size correction (after Kumagai and Oba) uses a static permittivity of 10.0 to 12.4 by axis. Each of two sites of Ga had its own search through the charges. The numbers here are for the site Ga2, on which the defect costs least in PBEsol at a charge of +2.", "VASP then relaxed the perfect cell and three of the defect's structures in DD-RSH-CAM, on the same lattice. The perfect cell's atoms moved by up to 0.05 Å, which gained 0.13 eV, and the defect's structures were given the same moves beforehand. The valence-band top is the perfect cell's highest level, moved by r²SCAN's step from its k-point to the true top. The gap of 5.73 eV is DD-RSH-CAM's by our DFT code on r²SCAN's structure, plus the 0.06 eV by which relaxing widened it at the cell's k-point. DD-RSH-CAM's share of exact exchange falls from 100% at short range to 26% at long range, which is the inverse of the crystal's electronic permittivity, and is half way between at 0.3 Å.", "With r²SCAN, VASP also relaxed the states that are stable or nearly so in a larger supercell, of 160 atoms whose images lie 12.2 Å apart, and corrected them likewise. That changed their energies by 0.00 eV at +2 and −0.01 eV at +1. DD-RSH-CAM wasn't run in that cell, and its energies at those charges are given the same changes.", "As the Fermi level rises through the gap, the defect's charge goes from +2 to +1, then 0. (+2/+1) lies 4.69 eV above the valence-band top and 1.04 eV below the conduction-band bottom. (+1/0) isn't settled: at a charge of 0, a further electron may well be held like the one before it, but this method can't show by how much. It isn't known whether the defect can turn negative.", "Counting from the valence-band top, the study from r²SCAN's energies, in HSE06's gap of 4.2 eV, has (+2/+1) at 3.27 eV; (+1/0) not settled. That puts (+2/+1) 0.91 eV below HSE06's conduction-band bottom. That study's energy at a charge of +1 isn't plain r²SCAN's, whose self-interaction tends to spread a carrier. The trapped electron's energy is taken from its orbital, as calculated in the same structure without that carrier.", "At a charge of +2, it has 6 O at 1.91 to 2.07 Å, where Ga had 6 O at 1.94 to 2.08 Å. At a charge of +1, with one unpaired electron and 89% of the atoms' spin on one Ta, it has 6 O at 1.97 to 2.14 Å, where Ga had 6 O at 1.94 to 2.08 Å.", "The defect's own relaxation in DD-RSH-CAM gained 0.06 eV at +2 and 0.02 eV at +1. With self-interaction taken out, the study in r²SCAN traps an electron 0.91 eV from the conduction-band bottom, at a charge of +1. Methods can differ by half an eV or more on such a carrier, even on one structure.", "At a charge of +1 the defect can capture a hole from the valence-band top, which frees 4.69 eV. The atoms then move, by 1.6 amu^½ Å in mass-weighted distance, and give 1.16 eV to phonons, so the emission peaks at 3.53 eV. Of that relaxation, 0.40 eV is the correction for the cell's size, mostly for the ions' polarisation beyond it. The motion and its forces are only those within the cell. By the forces that set off that motion, the phonons' mean energy is 77 meV, and so the Huang–Rhys factor is 15. That makes the band 0.70 eV wide at half its height in the cold, and 0.74 eV at 300 K. The two states' parabolas cross 2.7 eV up, which is the classical barrier to capture without light. Any error in DD-RSH-CAM's gap passes into these energies. Stiff modes rule the phonons' mean energy, so the Huang–Rhys factor is a lower bound. This hybrid's light wasn't checked against measurement.", "The levels on the other site are only for information, and are from r²SCAN's energies in the first supercell, counted from HSE06's valence-band top. On Ga1 it costs 0.67 eV more in mid-gap, and has (+2/+1) at 3.42 eV; (+1/0) not settled. So a lower state on another site may have been missed."]}, "run_times": {"this_property": ["Our DFT code, r²SCAN DFPT permittivity and Born charges with their ground state (10 atoms, 96 k-points, 96-point k-mesh for the density and further k-points of its own for the field's response): 20 s on 4 vCPUs (AMD EPYC 9R45).", "Our DFT code, RPA@r²SCAN dielectric matrix at one q-point with its ground state (10 atoms, 6 k-points, 943 empty bands, 150 eV screening cutoff): 6 s on 16 vCPUs (AMD EPYC).", "Our DFT code, DD-RSH-CAM single point (10 atoms, 72 k-points): 25 s on 16 vCPUs (AMD EPYC).", "Our DFT code, DD-RSH-CAM's screened stand-in single point with band energies (10 atoms, 72 k-points, bands at 5 k-points): 52 s on 16 vCPUs (AMD EPYC).", "Our DFT code, r²SCAN single point (10 atoms, 96 k-points): 14 s on 4 vCPUs (Intel Xeon).", "Our DFT code, HSE06 single point with band energies (10 atoms, 72 k-points, bands at 5 k-points): 32 s on 16 vCPUs (Intel Xeon).", "Our DFT code, r²SCAN single point with band energies (10 atoms, 200 k-points, bands at 4 k-points): 5 s on 4 vCPUs (Intel Xeon).", "Our DFT code, r²SCAN DFPT Γ-point phonons, permittivity and Born charges with their ground state (10 atoms, 96 k-points, 96-point k-mesh for the density and further k-points of its own for the field's response): 20 s on 16 vCPUs (Intel Xeon).", "pydefect, finite-size charge corrections, 25 runs: 2 to 6 s each on 4 vCPUs, summing to 70 s.", "Its runs, timed or not, include those on the perfect crystal, and the semilocal search for the defect's structures."]}}